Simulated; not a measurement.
{"material": "NiBe", "structure_type": "space group Pm-3m", "space_group": "Pm-3m (221)", "method": "Plane-wave PAW DFT, on a perfect, fully ordered crystal. r²SCAN, PBEsol and RPBE each relaxed it at 0 K within its space group, and searched its primitive cell for a lower electronic or magnetic state. Each keeps its own lattice. The main method is r²SCAN, whose lattice and moments any further method takes, with no such search. Spin–orbit coupling is left out unless it's named. The linearised Boltzmann equation was solved with harmonic phonons and their couplings from density-functional perturbation theory. It leaves out thermal expansion, anharmonicity, defects, and scattering by other electrons or by spins. A mean resistivity is that of the mean conductivity. A mean free path is the Fermi surface's ρλ over the resistivity, unless it's weighted by the current.", "lab_check": "This method missed its lab check. At room temperature the main method differed from the measured phonon-limited resistivities of 10 compounds by a factor of 1.6 on average (7 too low). Studies of one compound can differ by 70%. It differed from 16 less certain values, most of which include defects' resistance, by a factor of 1.9 on average (15 too low).", "conventional_cell_by_method": {"r²SCAN": {"a_A": 2.5885}, "PBEsol": {"a_A": 2.5829}, "RPBE": {"a_A": 2.6335}}, "primitive_cell_in_r²SCAN": {"vectors_A": [[2.5885, 0.0, 0.0], [0.0, 2.5885, 0.0], [0.0, 0.0, 2.5885]], "fractional_sites": [["Ni", 0.0, 0.0, 0.0], ["Be", 0.5, 0.5, 0.5]]}, "doubts": ["Some of these results are doubtful; see the notes after them."], "by_method": {"r²SCAN": {"resistivity_uohm_cm": {"373 K": 8.32, "673 K": 15.0}}, "PBEsol": {"resistivity_uohm_cm": {"373 K": 8.36, "673 K": 15.0}}, "RPBE": {"resistivity_uohm_cm": {"373 K": 9.43, "673 K": 16.6}}}, "no_result_at_295_K": {"r²SCAN": "Its harmonic phonons have imaginary modes, of up to 0.4i meV, beside which the resistivity has no converged value. With any such modes left out, the bulk's mean came to 6.27 µΩ cm at 295 K, which may be far off.", "PBEsol": "Its harmonic phonons have imaginary modes, of up to 0.79i meV, beside which the resistivity has no converged value. With any such modes left out, the bulk's mean came to 6.3 µΩ cm at 295 K, which may be far off.", "RPBE": "Its harmonic phonons have imaginary modes, of up to 0.86i meV, beside which the resistivity has no converged value. With any such modes left out, the bulk's mean came to 7.19 µΩ cm at 295 K, which may be far off."}, "notes_on_the_results": {"doubts": ["In r²SCAN the program warned that its phonons hadn't converged with their meshes.", "Its lattice has imaginary harmonic phonons at 295 K in r²SCAN, PBEsol and RPBE, of up to 0.86i meV. Whether the real crystal keeps this structure wasn't calculated."]}, "run_times": ["r²SCAN relaxation of the crystal, with a search for lower electronic states, in the DFT code (2 atoms): 39 s on 32 vCPUs (Intel Xeon).", "PBEsol relaxation of the crystal, with a search for lower electronic states, in the DFT code (2 atoms): 25 s on 32 vCPUs (Intel Xeon).", "RPBE relaxation of the crystal, with a search for lower electronic states, in the DFT code (2 atoms): 17 s on 32 vCPUs (Intel Xeon).", "r²SCAN phonons and phonon-limited resistivity, in the DFT code, 3 runs (2 atoms): 152 to 386 s each on 32 vCPUs (AMD EPYC, AMD EPYC 9755, Intel Xeon).", "PBEsol phonons and phonon-limited resistivity, in the DFT code, 2 runs (2 atoms): 92 to 266 s each on 32 vCPUs (Intel Xeon).", "RPBE phonons and phonon-limited resistivity, in the DFT code, 2 runs (2 atoms): 78 to 258 s each on 32 vCPUs (Intel Xeon)."]}